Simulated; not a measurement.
{"property": "capture of carriers at a defect's level", "host": "wurtzite GaN", "formula": "GaN", "space_group": "P6_3mc", "defect": "an interstitial W", "symbol": "W_i", "level": "(+6/+5)", "method": "Every value is calculated by DFT, and not measured, in our plane-wave PAW DFT code. Each is under its method's name: the screened hybrid HSE06; DD-r²SCAN, which is r²SCAN with a share of 1/ε∞ = 0.184 of unscreened exact exchange; the middle-range hybrid HISS; or plain r²SCAN, whose gap is too narrow. The cell has 156 sites, on r²SCAN's lattice, with one mean-value k-point and smooth cutoffs centred on 480 eV (HSE06 and HISS) and 510 eV (DD-r²SCAN and r²SCAN). Each charge's start came from a search of many sites, shapes and spins in r²SCAN and HSE06. HSE06 relaxed those starts. To find two states that a downhill path joins, one charge's structure is then given the other charge and relaxed. Each method relaxed both states at those spins, and followed each along the line through the minima, with closed shells kept unpolarised. Lower electronic states were searched for at both minima's structures, and not at the other points. The points take a looser SCF tolerance than the default, which moved a test's energy by under 0.2 meV. Where the carrier leaves its orbital on the defect, the difference of the two curves is extended as a straight line. Levels have Kumagai and Oba's correction (Phys. Rev. B 89, 195205), and count from that method's own band edges. The ions beyond the cell are added, as a second vibration that a point charge displaces, to the relaxation energies, Huang–Rhys factors, light, barriers and cross-sections. Cross-sections follow Alkauskas, Yan and Van de Walle (Phys. Rev. B 90, 075202), on each method's anharmonic curves. All take HSE06's electron–phonon coupling with the bands within 26 meV of the edge, uncorrected for the cell's charge, and a point charge's Sommerfeld factor at HSE06's harmonic mean mass. That analysis is by our own code. There is no spin–orbit coupling, dispersion term, vibrational entropy or narrowing of the gap by vibrations.", "lab_check": {"result": "This kind missed most of the marks that were set before it was compared with measurements. Only its levels passed. The figures are HSE06's, mostly for Si, Ge and GaN, and no gate oxide or silicon nitride was checked.", "levels": "Passed in HSE06 and DD-r²SCAN, and missed in the other two. 55 of 57 were found, and missed by 0.13 eV on average (10% of the gap), and by up to 0.67. DD-r²SCAN's missed by 0.13, HISS's by 0.18 and r²SCAN's by 0.28. Differences within a host missed by 0.14 eV, which is 90% of their mean size, though those over 0.2 eV had the right sign in 93% of pairs. The only three in oxides (Ga₂O₃ and ZnO) were all about 0.4 eV too shallow (34 to 71% of their depth). HSE06's gaps of GaN and AlN are 8% too narrow, and the other hybrids' 5 to 16% too wide. Oxides' gaps may be further off.", "relaxation_energies": "Missed. 20 were too large by 0.17 eV on average (53% of the measured mean), as an offset and not a factor, and the other hybrids' were larger still. In GaN about 0.07 eV of that comes from how the measured ones are defined. Changes within a host were good to 28%, and those over 0.1 eV had the right sign in 96% of pairs. Ten phonon energies were 37% too low, largely as they leave out the ions beyond the cell.", "light": "Missed. All 16 energies were too low, by 0.45 eV on average (17%; DD-r²SCAN's missed by 12% and HISS's by 11%) and by up to 1.3 in ZnO, though changes over 0.2 eV within a host all had the right sign. Ten widths in GaN were within 11% on average, but their order was unreliable.", "cross_sections": "Missed badly. 30 of 44 got a value. The 16 that release under three times their relaxation energy were off by a median factor of 10, and by up to 10⁵. The other 14 were off by a median factor of about 6,000, and by up to 10¹⁰ or more, nearly all too low, as were all 7 at attractive centres.", "barriers": "Missed. The cross-sections' own had a value for only 11, which missed by 0.02 eV on average, or as much as their size. Of the 16 classical barriers on the curves, 8 were under 0.1 eV, and the rest were 0.12 to 2.3 eV. So a high barrier or a small cross-section here doesn't show that the real capture is slow."}, "known_error": "A random sample, of 69 levels of 25 defects, was repeated in HSE06 in a cell about twice as large, at one k-point. In gaps over 2 eV the levels moved by 0.3% of the gap on average, the relaxation energies by 1.5% of their mean and the barriers by 5% of theirs. In narrower gaps those were 1.3%, 7% and 27%, the last mostly in a few cases. Cross-sections typically moved under twofold, but at worst by over 10⁵ (in Ge). By the later, fuller set of those repeats, about one in nine distances between the minima, and one in seven Huang–Rhys factors, moved by 10% or more. Searching 26 crossings in all coordinates changed their barriers by about 20% of their mean, and lowered 5 by over 0.1 eV. In a small cell, VASP's HSE06 repeated 172 sums of the two relaxation energies to 0.3% of their mean in the wider gaps, and to 0.5% in the narrower. In one more it ended in another electronic state, and was 55% higher. A barrier that rests on an extended curve is rough. Searching 47 defects again, with three times the random moves, found a state that was over 0.1 eV lower at 5 of their 154 stable charges (3%), all in oxides.", "definitions": "Q is the mass-weighted distance along the straight line from the higher charge's minimum (x = 0) to the lower's (x = 1). A charge's relaxation energy is its energy at the other's structure above its own minimum. Its phonon energy is from the cell's curvature along Q about that minimum, and its Huang–Rhys factor counts the phonons in its relaxation. A barrier on the curves is the least classical energy at which the two states meet, with the carrier at its band's edge. Tunnelling or a crossing off the line can make a real activation energy far lower, and a repulsive centre's field adds to it. Marcus's is (released − λ)²/4λ, for the mean relaxation energy λ, where the two are within twofold. A capture is inverted if it releases more than the final charge's relaxation energy. Light's energies are vertical ones, between the level and that band's edge. They're given where they lie in the gap and both charges keep the carrier on the defect, and don't show that it glows. A width is at half height, for a Gaussian. It takes one vibration along the line for all those in the cell, and so is narrower than they would give wherever soft and stiff ones both take part. A cross-section is for direct capture by many phonons alone, into one final structure, and is the coefficient over √(3kT/m), with the density-of-states mass. It leaves out capture through excited or hydrogen-like states, other vibrations, Auger capture and light, so a real one can be far larger. The carrier is taken to be in its band, though many oxides trap holes by themselves. A host's atom between the sites, with an empty site beside it, has sometimes just swung aside by about 1 Å, with its bonds whole. A small v is a vacancy.", "notes_with_values_in_HSE06_unless_they_name_another_method": ["Some of these results are doubtful; see the notes after them."], "band_gap_eV": {"HSE06": 3.21, "DD-r²SCAN": 3.69, "HISS": 4.06, "r²SCAN": 2.36}, "level_above_valence_band_eV": {"HSE06": 0.32, "DD-r²SCAN": 0.49, "HISS": 0.58, "r²SCAN": -0.13}, "distance_between_the_minima_u½Å": {"HSE06": 2.58, "DD-r²SCAN": 2.56, "HISS": 1.88, "r²SCAN": 2.79}, "longest_move_of_an_atom_Å": {"HSE06": 0.14, "DD-r²SCAN": 0.14, "HISS": 0.08, "r²SCAN": 0.16}, "part_of_each_relaxation_energy_from_ions_beyond_the_cell_eV": 0.14, "states": [{"charge": 6, "net_spin_μB": 0, "structure_in_HSE06": "One Ga lies between the sites, with 4 N at 1.92 to 2.16 Å, 4 Ga at 2.43 to 2.62 Å and 1 W at 2.72 Å. One Ga lies between the sites, with 4 N at 1.82 to 2.03 Å and 4 Ga at 2.43 to 2.67 Å. One W lies on a 4-fold site of Ga, with 4 N at 1.84 to 1.88 Å and 1 Ga at 2.72 Å. A 4-fold site of Ga is empty, 1.57 Å from the Ga, 1.09 Å from the Ga and 3.31 Å from the W.", "relaxation_energy_eV": {"HSE06": 0.81, "DD-r²SCAN": 0.83, "HISS": 0.81, "r²SCAN": 0.76}, "phonon_energy_meV": {"HSE06": 30, "DD-r²SCAN": 30, "HISS": 41, "r²SCAN": 26}, "Huang_Rhys_factor": {"HSE06": 24.0, "DD-r²SCAN": 24.0, "HISS": 18.0, "r²SCAN": 25.0}}, {"charge": 5, "net_spin_μB": 1, "structure_in_HSE06": "One Ga lies between the sites, with 5 N at 1.90 to 2.28 Å, 4 Ga at 2.45 to 2.59 Å and 1 W at 2.73 Å. One Ga lies between the sites, with 4 N at 1.83 to 2.08 Å and 4 Ga at 2.47 to 2.67 Å. One W lies on a 4-fold site of Ga, with 4 N at 1.86 to 1.99 Å and 1 Ga at 2.73 Å. A 4-fold site of Ga is empty, 1.66 Å from the Ga, 1.02 Å from the Ga and 3.40 Å from the W.", "relaxation_energy_eV": {"HSE06": 0.7, "DD-r²SCAN": 0.72, "HISS": 0.78, "r²SCAN": 0.64}, "phonon_energy_meV": {"HSE06": 27, "DD-r²SCAN": 28, "HISS": 39, "r²SCAN": 24}, "Huang_Rhys_factor": {"HSE06": 22.0, "DD-r²SCAN": 22.0, "HISS": 18.0, "r²SCAN": 22.0}}], "electron_capture": {"reaction": "W_i(+6) + e⁻ → W_i(+5)", "centre": "attractive", "energy_released_eV": {"HSE06": 2.9, "DD-r²SCAN": 3.2, "HISS": 3.48, "r²SCAN": 2.49}, "barrier_rests_on_an_extended_curve_in": "DD-r²SCAN and HISS", "barrier_on_the_curves_eV": {"HSE06": "not found, as too few points count", "DD-r²SCAN": "over 2.5", "HISS": "over 2.5", "r²SCAN": "not found, as the level stops moving"}, "Marcus's_barrier_eV": {"HSE06": 1.52, "DD-r²SCAN": 1.89, "HISS": 2.26, "r²SCAN": 1.16}, "emitted_light_eV": {"HSE06": 2.19, "DD-r²SCAN": 2.47, "HISS": 2.7, "r²SCAN": 1.86}, "its_width_at_0_K_eV": {"HSE06": 0.38, "DD-r²SCAN": 0.38, "HISS": 0.45, "r²SCAN": 0.35}, "doubts_on_the_cross_section": "An attractive centre often captures much faster through its hydrogen-like states.", "direct_multiphonon_cross_section_at_300_K_cm²": {"DD-r²SCAN": "under 1e-24", "HISS": "under 1e-24"}, "in_HSE06": {"coupling_eV_per_u½Å": 0.0063, "coupling_taken_at": "W_i(+5)", "Sommerfeld_factor_at_300_K": 44.0}}, "hole_capture": {"reaction": "W_i(+5) + h⁺ → W_i(+6)", "centre": "repulsive", "energy_released_eV": {"HSE06": 0.32, "DD-r²SCAN": 0.49, "HISS": 0.58, "r²SCAN": -0.13}, "barrier_on_the_curves_eV": {"HSE06": 0.07, "DD-r²SCAN": 0.03, "HISS": 0.02}, "Marcus's_barrier_eV": {"HSE06": 0.06, "DD-r²SCAN": 0.03, "HISS": 0.01, "r²SCAN": 0.24}, "absorbed_light_that_frees_the_carrier_eV": {"HSE06": 1.02, "DD-r²SCAN": 1.22, "HISS": 1.36, "r²SCAN": 0.51}, "doubts_on_the_cross_section": "A point charge overstates the repulsion of so heavy or weakly screened a carrier.", "direct_multiphonon_cross_section_at_300_K_cm²": {"HSE06": "under 1e-24", "DD-r²SCAN": "under 1e-24", "HISS": "under 1e-24", "r²SCAN": "under 1e-24"}, "in_HSE06": {"coupling_eV_per_u½Å": 0.0076, "coupling_taken_at": "W_i(+6)", "Sommerfeld_factor_at_300_K": 1.5e-09}}, "agreement_between_methods": {"the_level_lies": {"in the gap's lower half": "HSE06, DD-r²SCAN and HISS", "outside the gap": "r²SCAN"}, "the_lower_barrier_on_the_curves_is": {"the hole's": "DD-r²SCAN and HISS"}, "the_electron's_capture_is": {"inverted": "HSE06, DD-r²SCAN, HISS and r²SCAN"}, "the_hole's_capture_is": {"not inverted": "HSE06, DD-r²SCAN, HISS and r²SCAN"}, "range_of_λ_among_the_hybrids_as_percent_of_its_mean": 5}, "atoms_in_HSE06": {"orbital_that_takes_the_carrier": "By Löwdin's projections at x = 0.5 and one k-point, which can make like atoms differ, it has 60% on W1 (mostly d) and 6% on N6 (mostly p), and 2% on the half of the atoms that is furthest from the defect.", "bonds_and_near_distances_that_change_most_Å_from_+6_to_+5": ["Ga1–N6 2.504 → 2.277", "N6–W1 1.880 → 1.991", "Ga4–N2 2.255 → 2.147", "N9–Ga5 2.238 → 2.132", "N7–Ga1 1.971 → 2.065", "N5–W1 1.869 → 1.952"], "columns": "atom | place at x = 0, in Å from the defect's middle | move to x = 1, in Å | moments at x = 0 and 1, in μB | Bader charges likewise", "nearest_atoms": ["Ga1 | -0.43 0.91 0.18 | -0.10 -0.04 0.08 | 0.00 0.03 | 1.61 1.61", "W1 | -1.01 -0.93 2.10 | 0.01 -0.09 0.07 | 0.00 0.69 | 2.57 2.30", "Ga2 | 0.81 -0.05 -1.67 | -0.02 0.01 0.06 | 0.00 0.00 | 1.65 1.65", "N1 | 2.38 -0.94 -1.37 | -0.01 0.01 0.01 | 0.00 0.00 | -1.65 -1.66", "N2 | -0.94 -0.72 -1.13 | -0.02 -0.04 -0.06 | 0.00 0.00 | -1.68 -1.69", "N3 | -1.00 -0.89 3.94 | 0.03 0.02 0.09 | 0.00 0.02 | -1.53 -1.58", "N4 | -0.96 -2.66 1.41 | -0.01 -0.06 -0.05 | 0.00 0.01 | -1.56 -1.59", "N5 | 0.52 0.03 1.60 | 0.01 0.03 0.00 | 0.00 0.04 | -1.53 -1.57", "N6 | -2.45 0.03 1.36 | 0.04 0.05 -0.08 | 0.00 0.05 | -1.56 -1.63", "N7 | 0.58 1.87 -1.22 | -0.03 -0.01 0.03 | 0.00 0.01 | -1.68 -1.68", "N8 | 0.66 0.05 -3.69 | 0.00 0.00 0.01 | 0.00 0.00 | -1.71 -1.72", "N9 | -0.92 2.62 1.22 | -0.01 0.07 0.03 | 0.00 0.01 | -1.68 -1.69", "Ga3 | -1.08 3.05 -0.78 | 0.01 -0.01 0.02 | 0.00 0.00 | 1.67 1.67", "Ga4 | -1.06 -0.88 -3.38 | 0.00 0.00 0.04 | 0.00 0.00 | 1.67 1.68", "Ga5 | -0.95 4.73 1.98 | 0.00 -0.03 -0.01 | 0.00 0.00 | 1.68 1.69"]}, "curves_in_HSE06": {"columns": "x | Q in u½Å | the cell's energy in eV above its own minimum, of W_i(+6) | of W_i(+5). Brackets mark a point that the curve leaves out, as one charge's electrons are changing their state there or before it, and a dash one that wasn't obtained.", "points": ["-1.87 | -4.83 | 2.601 | –", "-1.38 | -3.57 | 1.404 | (2.896)", "-0.91 | -2.36 | 0.606 | (1.913)", "-0.45 | -1.17 | 0.145 | 1.139", "0.00 | 0.00 | 0.000 | 0.559", "0.25 | 0.65 | 0.043 | 0.320", "0.50 | 1.29 | 0.171 | 0.144", "0.75 | 1.94 | 0.379 | 0.037", "1.00 | 2.58 | 0.665 | 0.000", "1.49 | 3.85 | 1.436 | 0.147", "1.98 | 5.13 | 2.478 | 0.611", "2.47 | 6.39 | (3.738) | 1.415", "2.97 | 7.67 | (5.130) | 2.627"]}, "host_crystal": {"primitive_cell_Å": ["3.1839 0.0000 0.0000", "-1.5920 2.7574 0.0000", "0.0000 0.0000 5.1846"], "supercell_matrix": [[3, -1, 1], [-2, -3, 2], [1, -2, -2]], "nearest_image_Å": 12.6, "means_over_directions_in_r²SCAN": {"optical_permittivity": 5.43, "static_permittivity": 9.95, "mean_longitudinal_optical_phonon_meV": 91}, "masses_of_one_band_and_valley_in_HSE06": {"electron": {"density_of_states": 0.2, "harmonic_mean": 0.2}, "hole": {"density_of_states": 1.4, "harmonic_mean": 0.51}}}, "notes_on_the_results": {"notes_with_values_in_HSE06_unless_they_name_another_method": ["The search for starts, in HSE06 or r²SCAN, met a state well under its own lowest W_i(+6), at this charge or another, in which the host had rearranged further or another defect had formed. That state wasn't taken as a start.", "This W_i(+5) lies 0.13 eV above the lowest that was found at that charge, and so is metastable. The level between the two charges' lowest states is at 0.18 eV from the valence band's edge.", "In HSE06, DD-r²SCAN, HISS and r²SCAN the charge correction of W_i(+6) is large or fits poorly, so the level is less sure.", "In HSE06, DD-r²SCAN, HISS and r²SCAN the charge correction of W_i(+5) is large or fits poorly, so the level is less sure.", "In r²SCAN the level lies outside the gap, so one of the two charges would give up its carrier to a band.", "In r²SCAN the level stops moving along the line before it reaches the conduction band. An excited state, which an extended curve may follow, or other motions could still take it there, so this doesn't show that electrons are captured slowly.", "At both charges the added W has taken a site of Ga, and the lattice nearby has made room for the Ga that it ousted."]}, "run_times": ["HSE06 relaxation and search for lower electronic states in our DFT code, 4 runs (157 atoms): 21 to 34 s each on one H100.", "HSE06 in our DFT code: both charges' relaxations, the points of both curves, and the searches for lower electronic states (157 atoms): 259 s on one H100.", "HSE06 relaxation of the perfect supercell, and band edges in the primitive cell, in our DFT code (156 atoms): 19 s on one H200.", "HSE06 electron–phonon couplings with the band edges in our DFT code (157 atoms): 132 s on one H100.", "DD-r²SCAN in our DFT code: both charges' relaxations, the points of both curves, and the searches for lower electronic states (157 atoms): 236 s on one H100.", "DD-r²SCAN relaxation of the perfect supercell, and band edges in the primitive cell, in our DFT code (156 atoms): 17 s on one H200.", "HISS in our DFT code: both charges' relaxations, the points of both curves, and the searches for lower electronic states (157 atoms): 262 s on one H100.", "HISS relaxation of the perfect supercell, and band edges in the primitive cell, in our DFT code (156 atoms): 28 s on one H200.", "r²SCAN in our DFT code: both charges' relaxations, the points of both curves, and the searches for lower electronic states (157 atoms): 658 s on 32 vCPUs (Intel Xeon).", "r²SCAN relaxation of the perfect supercell, and band edges in the primitive cell, in our DFT code (156 atoms): 12 s on one H200."]}